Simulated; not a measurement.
{"formula": "Rh2O3", "space_group": "R-3c", "property": "relaxed structure and ground state", "method": {"name": "r²SCAN+rVV10", "program": "dft", "in_general": "The crystal is relaxed with density functional theory in a plane-wave PAW code, using r²SCAN+rVV10, with spin. That is r²SCAN, a meta-GGA functional, with the nonlocal rVV10 term for dispersion forces. DFT starts from a learned potential's guess (PET-MAD or PET-OMat) where that lies near the starting structure, and from the starting structure too where the guess goes far. A few collinear magnetic orders are tried wherever a moment survives, and the relaxation keeps the starting symmetry unless such an order lowers it. All this is at 0 K, for perfectly ordered crystals, without zero-point energy, spin–orbit coupling or a Hubbard U."}, "values": {"volume_Å3_per_atom": 10.49, "density_g_per_cm3": 8.03, "formation_energy_eV_per_atom": -0.928, "cohesive_energy_eV_per_atom": 4.97, "band_gap_eV": 0.99, "least_direct_gap_eV": 1.21, "magnetic_order": "none"}, "structure": {"cell": {"a": 5.129, "c": 13.813}, "sites": [["Rh", "12c", 0, 0, 0.1508], ["O", "18e", 0.3, 0, 0.25]], "relaxed_in": "r²SCAN+rVV10", "starting_structure": "a calculated one from the Materials Project", "before_relaxation": {"space_group": "R-3c", "cell": {"a": 5.143, "c": 13.887}, "sites": [["Rh", "12c", 0, 0, 0.1508], ["O", "18e", 0.2999, 0, 0.25]]}}, "notes_on_the_results": {"notes": ["Relaxed Rh₂O₃: space group R-3c, 10 atoms in the primitive cell, 10.49 Å³ per atom, 8.03 g/cm³", "Neighbours: Rh has 6 O (3 at 2.03 and 3 at 2.06 Å) [RhO₆ octahedron, angles 81 to 101°]. O has 4 Rh (2 at 2.03 and 2 at 2.06 Å). The shortest Rh–Rh distance is 2.74 Å.", "Formation energy: −0.928 eV per atom, from fcc Rh (space group Fm-3m) and O₂ molecules.", "Cohesive energy: 4.97 eV per atom, from free atoms. The elements' own are Rh 5.82, O 2.85. The calculated values leave out spin–orbit coupling.", "Magnetism: no moments survive from a start with parallel spins.", "Band gap (r²SCAN+rVV10): 0.99 eV, indirect, from Γ to the zone-boundary point k = (0, 0.5, 1). The least direct gap is 1.21 eV, at a point near k = (0, 0.22, 0.27). Here k is in the reciprocal axes of the conventional cell."]}, "run_times": {"this_calculation": ["r²SCAN+rVV10 single point, 3 runs (10 atoms): from 6 s (108 k-points, spin-polarised) to 8 s (8×8×8 k-mesh) on 4 vCPUs (AMD EPYC), summing to 20 s.", "r²SCAN+rVV10 relaxation (10 atoms, 6×6×6 k-mesh, 7 steps): 5 s on 16 vCPUs (AMD EPYC).", "r²SCAN+rVV10 single point with band energies (10 atoms, 6×6×6 k-mesh, bands at 162 k-points): 7 s on 16 vCPUs (Intel Xeon).", "r²SCAN+rVV10 single point with band energies, 2 runs (10 atoms, 6×6×6 k-mesh): 5 s (bands at 11 k-points) and 7 s (bands at 30 k-points) on 4 vCPUs (AMD EPYC).", "Together these used 5.3 vCPU-minutes."]}}